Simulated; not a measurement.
{"material": "amorphous Zn₄₆In₂₆Sn₁₅Ga₁₃ oxide", "nominal_atomic_percent": {"Ga": 5.54, "In": 11.09, "O": 57.36, "Sn": 6.4, "Zn": 19.62}, "how_its_cells_were_made": "The learned potential PET-MAD-S 1.6 cooled 6 melts of about 100 atoms (starting temperature 2800 to 3200 K) at 63 to 71 K/ps, with its pressure corrected to DFT's, to 45% of their starting temperature, and then to 300 K in a few ps. VASP, in r²SCAN+rVV10 without spin, then relaxed each glass's atoms and volume at 0 K. Springs kept the hot anions from pairing. So fast a quench leaves more disorder than a real glass has, and the composition may really crystallise or unmix.", "cell": "Number 4 of 6. One cell's values scatter about the glass's.", "atoms_in_the_cell": {"Ga": 5, "In": 11, "O": 57, "Sn": 7, "Zn": 19}, "structure": {"method": "A learned potential's quench, last relaxed in r²SCAN+rVV10 by our DFT code.", "cubic_cell_side_angstrom": 10.652, "positions_angstrom": {"Ga": [[2.55, 0.24, 4.82], [8.47, 3.94, 0.02], [8.28, 0.64, 7.18], [3.32, 5.4, 4.53], [5.17, 5.31, 6.71]], "In": [[2.7, 7.49, 8.73], [7.45, 9.73, 2.41], [4.08, 10.56, 7.81], [2.75, 2.52, 1.87], [4.74, 8.22, 0.65], [5.74, 4.47, 1.94], [5.57, 1.56, 10.65], [8.5, 4.55, 5.28], [2.98, 5.75, 1.56], [5.57, 2.61, 5.04], [0.75, 9.78, 7.56]], "O": [[9.35, 2.29, 0.67], [3.99, 9.35, 9.59], [8.05, 7.79, 1.91], [6.21, 7.62, 9.94], [4.46, 6.75, 7.68], [3.8, 1.04, 6.04], [9.11, 7.48, 9.87], [10.25, 8.09, 7.03], [2.07, 0.59, 8.57], [0.33, 7.48, 1.8], [8.96, 2.55, 5.09], [5.12, 6.46, 2.04], [9.79, 1.03, 8.3], [5.48, 9.31, 6.83], [9.74, 10.23, 0.5], [6.74, 1.47, 6.59], [1.42, 1.27, 0.62], [6.67, 4.23, 6.3], [2.76, 8.87, 1.27], [3.66, 4.28, 3.02], [5.15, 4.35, 8.42], [2.64, 8.9, 7.12], [1.05, 2.97, 6.51], [9.18, 5.01, 1.54], [7.74, 7.17, 7.33], [3.08, 9.18, 4.33], [7.58, 10.33, 8.65], [4.08, 3.95, 5.75], [5.46, 9.13, 2.35], [10.13, 8.04, 4.34], [9.93, 5.41, 6.61], [7.06, 0.39, 0.79], [4.45, 3.32, 0.62], [3.25, 1.35, 3.52], [3.93, 0.69, 0.94], [10.37, 5.24, 3.95], [0.59, 2.38, 3.06], [9.56, 4.63, 9.34], [0.88, 0.31, 5.67], [1.92, 3.58, 8.88], [2.15, 5.86, 5.9], [6.11, 0.86, 3.9], [2.38, 6.62, 3.33], [8.75, 10.09, 5.9], [7.06, 8.79, 4.43], [6.76, 3.52, 3.44], [1.19, 8.95, 9.59], [0.83, 10.23, 3.01], [8.95, 0.41, 3.08], [4.74, 1.69, 8.76], [7.95, 6.38, 4.38], [6.88, 4.97, 0.21], [1.01, 6.19, 8.72], [4.84, 6.45, 5.04], [1.55, 4.28, 1.11], [7.39, 2.5, 9.65], [3.59, 6.48, 10.39]], "Sn": [[9.61, 6.5, 8.26], [1.75, 8.47, 2.93], [8.49, 8.03, 5.69], [8.54, 0.78, 10.06], [10.49, 0.94, 1.81], [9.4, 6.63, 2.82], [2.44, 10.36, 10.48]], "Zn": [[7.88, 1.92, 3.61], [4.5, 0.06, 2.79], [0.75, 4.68, 10.05], [0.79, 2.09, 8.34], [0.03, 4.1, 2.39], [1.27, 4.78, 7.26], [0.19, 2.25, 4.99], [4.04, 8.02, 6.02], [6.65, 8.58, 8.31], [10.44, 8.41, 0.18], [0.48, 6.52, 5.32], [6.27, 10.33, 5.42], [6.4, 2.88, 7.98], [5.37, 5.92, 9.47], [3.73, 3.37, 9.33], [7.67, 6.8, 0.28], [5.98, 7.31, 3.63], [2.89, 2.65, 6.49], [10.14, 10.16, 4.49]]}}, "density": {"method": "The volume that VASP's r²SCAN+rVV10 gave after the learned potential's quench.", "known_error": "It was 4% from the measured density (root mean square) in 45 oxide glasses and dense films.", "g_per_cm3": 6.32}, "thermal_conductivity": {"method": "Calculated by the harmonic theory of Allen and Feldman, in r²SCAN+rVV10 without spin, by our plane-wave PAW DFT code. That relaxed the cell's atoms again at its volume, to 0.003 eV/Å, and found its force constants by perturbation theory, at 500 eV and Γ. They were interpolated to 4×4×4 wavevectors, with the long-ranged forces of the Born charges. A mode's diffusivity sums its couplings to the others by the heat flux, and we gave that sum's delta function a Gaussian's standard deviation of 1 meV, which is four spacings of the lower half of the modes. The modes have Bose–Einstein statistics, and the structure is frozen at every temperature. Anharmonicity, the long free paths of sound waves, any electrons' heat and a film's interfaces are left out.", "known_error": "It usually reads low, and it failed its check on films. For about 55 bulk oxide glasses at room temperature, it gave a median 0.8 of the measured value, and 0.65 to 1.1 for eight in ten. About a quarter of those were measured as diffusivities, which we multiplied by our own heat capacities. For 19 oxide and nitride films the median was 0.8 too, but that range was 0.5 to 1.6, and it predicted the changes between one laboratory's films no better than assuming none. In–Zn and In–Ga–Zn oxides read 0.45 to 0.75, and no oxide of Hf or Zr could be checked. Other temperatures are nearly unchecked, and the cold values can be much lower still, as Si₃N₄'s was at 100 K.", "at_300_k_w_per_m_k": 0.83, "along_x_y_and_z_at_300_k_w_per_m_k": [0.779, 0.821, 0.89], "by_temperature_w_per_m_k": {"100 K": 0.464, "150 K": 0.611, "200 K": 0.713, "250 K": 0.782, "300 K": 0.83, "400 K": 0.888, "500 K": 0.919, "600 K": 0.937}}, "dielectric_response": {"method": "Perturbation theory in r²SCAN+rVV10 by our DFT code, on a shifted 2×2×2 mesh, with the ions' part from the harmonic modes at Γ. One soft mode can dominate that part in a cell.", "known_error": "These weren't themselves checked against measurements. In 356 oxide cells both constants were a median 2% above those of a method in VASP, whose static constant erred by about 25% against measured oxides. That one was 1.6 to 1.8 times too high for five of nine films with much La or Zr, and only 0.4 to 0.6 of the four highest measured constants, those of Nb₂O₅, SrTa₂O₆, LaLuO₃ and a bismuth borate.", "electronic_dielectric_constant": 4.31, "static_dielectric_constant": 15.9, "mean_born_charges_e": {"Ga": 3.03, "In": 3.28, "O": -2.1, "Sn": 3.94, "Zn": 2.16}}, "run_times": ["r²SCAN+rVV10 relaxation, perturbation theory with a field and Allen–Feldman sums in our DFT code (99 atoms): 551 s on 16 vCPUs (AMD EPYC)."]}